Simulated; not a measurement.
{"material": "CoAl on O-terminated diamond(001)", "family": "contacts to diamond", "design": {"semiconductor": "diamond", "face": "(001)", "contact": "CoAl", "termination": "O"}, "name": "CoAl on O-terminated diamond(001)", "semiconductor": "diamond", "semiconductor_face": "(001)", "contact": "CoAl", "contact_structure": "CsCl type", "contact_space_group": "Pm-3m", "spin": "none, so any magnetic order is left out", "terminating_element": "O", "segregated_element": null, "method": "Periodic cells of alternating semiconductor and contact, each with two interfaces and its own orientation of the contact, which takes the strain. The learned potential PET-MAD chose each cell's endings and arrangement. Our DFT code then relaxed all but the semiconductor's middle in r²SCAN (PAW, 480 eV). A barrier joins r²SCAN's Fermi level to the bulk's HSE06 band edges through the electrostatic potential in that middle, with spin–orbit coupling in the valence edge. It and the interface energy are means of the cell's two interfaces. The interface energy is against the bulk semiconductor and the strained contact, whose strain energy is the learned potential's, at the chemical potentials given, which are in the middle of any range that is left free, and against the pure element for any added atoms. That with no reservoir has each cell at the potentials that favour it least, of those that the two crystals allow. A relaxation has settled once its forces are under 0.12 eV/Å and the next step promises under 0.03 eV, or once they are under 0.35 eV/Å and two steps have gained under 0.03 eV.", "check_against_measurements": {"summary": "This method failed its comparison with measurements on such contacts. Against published hole barriers of 38 contacts on bare or terminated diamond, it was 0.62 eV off (root mean square), and 0.31 eV too high on average. The difference between two contacts or terminations was 0.66 eV off, which ties with the 0.67 eV of predicting none. Compounds and interface energies are unchecked. That comparison came before terminated faces were made to keep their order, and a rerun of most of those cases was no better. The calculated gap is 5.30 eV, against a measured 5.47 (as quoted by Baumann and Nemanich, Journal of Applied Physics 83, 2072, 1998). So these values are this method's, and aren't known to be a real contact's.", "properties": {}}, "notes": ["with one cell, the barrier is that of the arrangement found, and another search could give a different one", "the interface energy includes the added atoms' binding, against their own gas or crystal, so it can be negative", "every interface is clean and at 0 K; the search lets the outer 3 to 4 Å of each crystal mix, which for a reactive metal can take up most or all of the contact, as that may be only 11 Å thick", "the search is short and can miss the lowest arrangement, and the barriers have no image lowering or band bending", "the k-mesh is shifted to leave out the zone's centre, so states at a band's very edge aren't sampled; a negative barrier means that the Fermi level lies in the band, and its size is rough", "VASP supplied the band edges' small steps from the k-mesh to the true extrema, and the spin–orbit shift", "each face has one terminating atom for each of its outer atoms, and the search favoured arrangements that keep that layer on it under the contact"], "electron_barrier_eV": 3.43, "hole_barrier_eV": 1.87, "hse06_band_gap_eV": 5.3, "interface_energy_J_per_m2": -2.42, "interface_energy_with_no_reservoir_J_per_m2": -1.87, "values_are": "means over the cells", "cells_without_a_result": 0, "barrier_standard_error_eV": 0.52, "barrier_standard_error_is": "from the 0.52 eV by which such a contact's cells usually scatter", "chemical_potentials_against_the_elements_eV": {"C": 0.0, "Co": -0.54, "Al": -0.54}, "cells": [{"contact_face": "(100)", "contact_strains_percent": [-0.3, -0.3], "area_angstrom2": 31.7, "formula": "C105Al20Co16O10", "electron_barrier_eV": 3.43, "hole_barrier_eV": 1.87, "interface_energy_J_per_m2": -2.42, "k_mesh": [6, 6, 1], "largest_force_eV_per_angstrom": 0.262, "relaxation_settled": true, "thickest_mixed_layer_angstrom": 0.0, "contact_atoms": 36, "contact_atoms_over_3.6_angstrom_from_the_semiconductors": 28, "structure_from_the_learned_potential": {"lattice_angstrom": [[2.518, 5.035, 0.0], [-5.035, 2.518, 0.0], [-2.423, -1.005, 34.737]], "species": ["Al", "Al", "Al", "Al", "Co", "Co", "Co", "Co", "Al", "Al", "Al", "Al", "O", "O", "O", "O", "O", "C", "C", "C", "C", "C", "C", "C", "C", "C", "C", "C", "C", "C", "C", "C", "C", "C", "C", "C", "C", "C", "C", "C", "C", "C", "C", "C", "C", "C", "C", "C", "C", "C", "C", "C", "C", "C", "C", "C", "C", "C", "C", "C", "C", "C", "C", "C", "C", "C", "C", "C", "C", "C", "C", "C", "C", "C", "C", "C", "C", "C", "C", "C", "C", "C", "C", "C", "C", "C", "C", "C", "C", "C", "C", "C", "C", "C", "C", "C", "C", "C", "C", "C", "C", "C", "C", "C", "C", "C", "C", "C", "C", "C", "C", "C", "C", "C", "C", "C", "C", "C", "C", "C", "C", "C", "O", "O", "O", "O", "O", "Al", "Al", "Al", "Al", "Co", "Co", "Co", "Co", "Al", "Al", "Al", "Al", "Co", "Co", "Co", "Co", "Al", "Al", "Al", "Al", "Co", "Co", "Co", "Co"], "cartesian_positions_angstrom": [[-2.691, 6.212, -14.532], [-1.435, 2.449, -14.526], [-0.178, 4.964, -14.524], [-3.939, 3.711, -14.523], [-0.804, 0.545, -13.148], [-3.329, 1.806, -13.071], [0.442, 3.091, -13.064], [-2.035, 4.335, -13.015], [-3.994, 3.7, -11.708], [-2.689, 6.224, -11.685], [-1.444, 2.426, -11.659], [-0.085, 5.024, -11.512], [-1.754, 1.236, -10.288], [0.575, 1.233, -9.991], [-2.985, 6.317, -9.946], [-0.169, 3.807, -9.698], [-2.349, 3.797, -9.632], [1.19, 3.783, -8.956], [-3.65, 3.764, -8.955], [-1.834, 1.262, -8.856], [-1.258, 3.795, -8.809], [-0.828, 6.284, -8.638], [1.185, 5.034, -8.056], [1.259, 2.513, -8.055], [-3.743, 2.506, -8.015], [-1.307, 2.514, -8.008], [-1.238, 5.054, -7.949], [-0.012, 0.012, -7.185], [-0.011, 2.481, -7.157], [-2.523, 5.066, -7.129], [0.008, 4.991, -7.061], [-2.514, 2.562, -7.061], [-2.53, 6.308, -6.251], [-0.0, 1.254, -6.259], [-2.521, 3.802, -6.208], [-0.005, 3.748, -6.217], [0.01, 6.296, -6.202], [-3.784, 3.78, -5.34], [1.257, 3.768, -5.343], [-1.26, 6.301, -5.343], [-1.252, 1.256, -5.338], [-1.261, 3.777, -5.327], [-3.779, 2.518, -4.45], [1.261, 5.032, -4.451], [-3.777, 5.036, -4.447], [-1.259, 5.039, -4.448], [-1.257, 2.516, -4.445], [0.0, 5.036, -3.561], [-2.518, 2.518, -3.561], [-2.518, 5.036, -3.561], [0.0, 0.0, -3.561], [0.0, 2.518, -3.561], [0.0, 6.294, -2.67], [-2.518, 3.777, -2.67], [-2.518, 6.294, -2.67], [0.0, 1.259, -2.67], [0.0, 3.777, -2.67], [1.259, 3.777, -1.78], [-1.259, 1.259, -1.78], [-1.259, 3.777, -1.78], [-1.259, 6.294, -1.78], [-3.777, 3.777, -1.78], [1.259, 5.036, -0.89], [-1.259, 2.518, -0.89], [-1.259, 5.036, -0.89], [-3.777, 2.518, -0.89], [1.259, 2.518, -0.89], [-2.518, 5.036, 0.0], [0.0, 0.0, 0.0], [0.0, 2.518, 0.0], [0.0, 5.036, 0.0], [-2.518, 2.518, 0.0], [-2.518, 6.294, 0.89], [0.0, 1.259, 0.89], [0.0, 3.777, 0.89], [-2.518, 1.259, 0.89], [-2.518, 3.777, 0.89], [-1.259, 3.777, 1.78], [-1.259, 6.294, 1.78], [-3.777, 3.777, 1.78], [1.259, 3.777, 1.78], [-1.259, 1.259, 1.78], [-1.259, 5.036, 2.67], [-3.777, 2.518, 2.67], [1.259, 2.518, 2.67], [1.259, 5.036, 2.67], [-1.259, 2.518, 2.67], [0.0, 2.518, 3.561], [0.0, 5.036, 3.561], [-2.518, 2.518, 3.561], [-2.518, 5.036, 3.561], [0.0, 0.0, 3.561], [0.001, 3.776, 4.448], [-2.521, 3.776, 4.444], [-0.002, 6.294, 4.447], [-0.004, 1.258, 4.451], [-2.516, 6.295, 4.452], [-1.262, 3.777, 5.33], [1.262, 3.783, 5.343], [-3.78, 3.774, 5.338], [-1.27, 1.261, 5.34], [-1.253, 6.296, 5.342], [-3.775, 5.032, 6.198], [-1.239, 5.037, 6.212], [-1.291, 2.523, 6.22], [1.275, 5.05, 6.248], [-3.791, 2.517, 6.252], [-0.043, 2.511, 7.06], [-2.479, 5.027, 7.062], [0.031, 5.045, 7.124], [-2.564, 2.53, 7.153], [0.012, 0.019, 7.188], [0.018, 3.76, 7.944], [-2.521, 3.822, 8.004], [-2.528, 6.262, 8.011], [-2.524, 1.263, 8.056], [-0.005, 1.341, 8.061], [1.251, 3.346, 8.627], [-1.243, 3.782, 8.804], [-3.773, 4.357, 8.852], [-1.257, 1.323, 8.956], [-1.27, 6.172, 8.953], [-1.242, 4.872, 9.626], [-1.225, 2.689, 9.688], [1.273, 5.493, 9.943], [-3.81, 1.946, 9.989], [-3.799, 4.276, 10.289], [-0.019, 2.609, 11.51], [-2.611, 3.976, 11.663], [1.183, 5.217, 11.688], [-1.339, 6.526, 11.709], [-0.704, 4.564, 13.021], [-1.948, 2.086, 13.067], [-3.233, 5.856, 13.075], [-4.494, 3.332, 13.15], [-1.329, 6.467, 14.526], [-0.076, 2.706, 14.526], [-2.591, 3.963, 14.528], [1.172, 5.219, 14.535], [-4.482, 3.33, 15.966], [-1.964, 2.072, 15.959], [-3.224, 5.847, 15.958], [-0.707, 4.587, 15.953], [-0.077, 2.699, 17.371], [-2.595, 3.96, 17.37], [1.181, 5.218, 17.371], [-1.336, 6.476, 17.368], [-4.482, 3.327, 18.787], [-1.967, 2.07, 18.781], [-3.224, 5.847, 18.782], [-0.706, 4.588, 18.774]]}, "structure_relaxed_in_r2scan": {"lattice_angstrom": [[2.518, 5.035, 0.0], [-5.035, 2.518, 0.0], [-2.404, -0.983, 34.736]], "species": ["Al", "Al", "Al", "Al", "Co", "Co", "Co", "Co", "Al", "Al", "Al", "Al", "O", "O", "O", "O", "O", "C", "C", "C", "C", "C", "C", "C", "C", "C", "C", "C", "C", "C", "C", "C", "C", "C", "C", "C", "C", "C", "C", "C", "C", "C", "C", "C", "C", "C", "C", "C", "C", "C", "C", "C", "C", "C", "C", "C", "C", "C", "C", "C", "C", "C", "C", "C", "C", "C", "C", "C", "C", "C", "C", "C", "C", "C", "C", "C", "C", "C", "C", "C", "C", "C", "C", "C", "C", "C", "C", "C", "C", "C", "C", "C", "C", "C", "C", "C", "C", "C", "C", "C", "C", "C", "C", "C", "C", "C", "C", "C", "C", "C", "C", "C", "C", "C", "C", "C", "C", "C", "C", "C", "C", "C", "O", "O", "O", "O", "O", "Al", "Al", "Al", "Al", "Co", "Co", "Co", "Co", "Al", "Al", "Al", "Al", "Co", "Co", "Co", "Co", "Al", "Al", "Al", "Al", "Co", "Co", "Co", "Co"], "cartesian_positions_angstrom": [[-2.717, 6.2, -14.547], [-1.459, 2.434, -14.541], [-0.201, 4.952, -14.54], [-3.966, 3.699, -14.539], [-0.828, 0.528, -13.158], [-3.356, 1.796, -13.091], [0.419, 3.08, -13.078], [-2.059, 4.325, -13.035], [-4.015, 3.685, -11.736], [-2.72, 6.21, -11.71], [-1.464, 2.407, -11.71], [-0.11, 5.017, -11.569], [-1.757, 1.238, -10.308], [0.584, 1.216, -10.006], [-2.992, 6.318, -9.963], [-0.164, 3.796, -9.683], [-2.347, 3.8, -9.62], [1.174, 3.777, -8.974], [-3.642, 3.768, -8.968], [-1.837, 1.26, -8.879], [-1.256, 3.792, -8.799], [-0.838, 6.288, -8.672], [1.188, 5.037, -8.073], [1.257, 2.511, -8.068], [-3.73, 2.517, -8.017], [-1.307, 2.505, -8.015], [-1.23, 5.052, -7.947], [-0.011, 0.012, -7.197], [-0.008, 2.476, -7.162], [-2.524, 5.067, -7.131], [0.011, 4.996, -7.065], [-2.51, 2.555, -7.064], [-2.53, 6.312, -6.257], [-0.004, 1.248, -6.262], [-2.519, 3.8, -6.214], [-0.002, 3.747, -6.224], [0.01, 6.294, -6.202], [-3.783, 3.78, -5.346], [1.258, 3.77, -5.346], [-1.263, 6.3, -5.345], [-1.252, 1.256, -5.335], [-1.259, 3.777, -5.329], [-3.779, 2.519, -4.453], [1.26, 5.03, -4.45], [-3.777, 5.035, -4.452], [-1.259, 5.039, -4.448], [-1.257, 2.517, -4.446], [0.0, 5.036, -3.561], [-2.518, 2.518, -3.561], [-2.518, 5.036, -3.561], [0.0, 0.0, -3.561], [0.0, 2.518, -3.561], [0.0, 6.294, -2.67], [-2.518, 3.777, -2.67], [-2.518, 6.294, -2.67], [0.0, 1.259, -2.67], [0.0, 3.777, -2.67], [1.259, 3.777, -1.78], [-1.259, 1.259, -1.78], [-1.259, 3.777, -1.78], [-1.259, 6.294, -1.78], [-3.777, 3.777, -1.78], [1.259, 5.036, -0.89], [-1.259, 2.518, -0.89], [-1.259, 5.036, -0.89], [-3.777, 2.518, -0.89], [1.259, 2.518, -0.89], [-2.518, 5.036, 0.0], [0.0, 0.0, 0.0], [0.0, 2.518, 0.0], [0.0, 5.036, 0.0], [-2.518, 2.518, 0.0], [-2.518, 6.294, 0.89], [0.0, 1.259, 0.89], [0.0, 3.777, 0.89], [-2.518, 1.259, 0.89], [-2.518, 3.777, 0.89], [-1.259, 3.777, 1.78], [-1.259, 6.294, 1.78], [-3.777, 3.777, 1.78], [1.259, 3.777, 1.78], [-1.259, 1.259, 1.78], [-1.259, 5.036, 2.67], [-3.777, 2.518, 2.67], [1.259, 2.518, 2.67], [1.259, 5.036, 2.67], [-1.259, 2.518, 2.67], [0.0, 2.518, 3.561], [0.0, 5.036, 3.561], [-2.518, 2.518, 3.561], [-2.518, 5.036, 3.561], [0.0, 0.0, 3.561], [0.003, 3.777, 4.448], [-2.519, 3.775, 4.446], [-0.002, 6.295, 4.451], [-0.006, 1.258, 4.451], [-2.518, 6.296, 4.454], [-1.258, 3.777, 5.33], [1.262, 3.788, 5.345], [-3.78, 3.774, 5.335], [-1.268, 1.262, 5.346], [-1.257, 6.3, 5.345], [-3.776, 5.031, 6.199], [-1.237, 5.037, 6.214], [-1.29, 2.521, 6.224], [1.274, 5.052, 6.26], [-3.793, 2.523, 6.257], [-0.038, 2.51, 7.063], [-2.482, 5.029, 7.063], [0.029, 5.047, 7.132], [-2.566, 2.524, 7.157], [0.01, 0.014, 7.198], [0.015, 3.751, 7.944], [-2.53, 3.823, 8.01], [-2.518, 6.25, 8.015], [-2.525, 1.265, 8.069], [0.002, 1.333, 8.071], [1.251, 3.359, 8.667], [-1.245, 3.782, 8.797], [-3.773, 4.358, 8.874], [-1.258, 1.344, 8.972], [-1.268, 6.157, 8.965], [-1.233, 4.867, 9.625], [-1.239, 2.686, 9.676], [1.283, 5.507, 9.96], [-3.819, 1.93, 10.003], [-3.797, 4.275, 10.303], [-0.018, 2.624, 11.566], [-2.628, 3.978, 11.706], [1.174, 5.234, 11.707], [-1.35, 6.529, 11.733], [-0.71, 4.572, 13.031], [-1.955, 2.095, 13.075], [-3.239, 5.87, 13.087], [-4.506, 3.342, 13.155], [-1.336, 6.48, 14.535], [-0.084, 2.714, 14.536], [-2.601, 3.972, 14.538], [1.165, 5.23, 14.543], [-4.49, 3.338, 15.966], [-1.972, 2.082, 15.954], [-3.231, 5.857, 15.954], [-0.715, 4.597, 15.947], [-0.084, 2.709, 17.366], [-2.602, 3.969, 17.367], [1.175, 5.227, 17.367], [-1.343, 6.485, 17.366], [-4.489, 3.337, 18.786], [-1.974, 2.08, 18.778], [-3.232, 5.857, 18.779], [-0.713, 4.598, 18.767]]}}], "notes_on_the_results": {"notes": ["the search could add or remove atoms at the chemical potentials given, as if from a reservoir, and the interface energy includes what that gained; had the two crystals been their only source, with pure elements left over, the same cells would give −1.87 J/m², or less if those elements reacted in turn"]}, "run_times": ["structure search with the learned potential PET-MAD (151 atoms): 1,011 s on 16 vCPUs (AMD EPYC).", "r²SCAN relaxation in our DFT code (151 atoms): 1,101 s on 16 vCPUs (AMD EPYC).", "r²SCAN single point in our DFT code (151 atoms): 503 s on 16 vCPUs (AMD EPYC)."]}